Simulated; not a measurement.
{"formula": "GaTa4Te4Se4", "space_group": "F-43m", "property": "magnetic moments under pressure", "method": {"name": "r²SCAN+rVV10, from cells of slightly less and more volume with the shape and atoms relaxed, at 0 K", "program": "dft", "known_error": "In our tests of r²SCAN on three strongly magnetic metals, the net moment's fall with pressure was within 12% of the measured one in two of them, but three times too small in YFe₂, and in 29 crystals whose d ln m/d ln V was 1 or more, another meta-GGA found no magnetic order in half, and typically differed by a factor of two in the rest."}, "notes": ["The values leave out spin–orbit coupling."], "caution": "Some of these results are doubtful; see the notes after them.", "structure": {"cell": {"a": 10.897}, "sites": [["Ga", "4a", 0, 0, 0], ["Ta", "16e", 0.4025, 0.4025, 0.4025], ["Te", "16e", 0.136, 0.136, 0.136], ["Se", "16e", 0.6311, 0.6311, 0.6311]], "relaxed_in": "r²SCAN+rVV10", "starting_structure": "a calculated one from the Materials Project"}, "values": {"log_moment_slope_with_log_volume": 2.84, "hydrostatic_bulk_modulus_GPa": 66.9}, "ground_state": {"method": "r²SCAN+rVV10", "program": "dft", "energy_above_hull_meV_per_atom": 0, "magnetic_order": "ferromagnetic", "kind_of_order_is_decided_in_this_method": false}, "notes_on_the_results": {"notes": ["With 2% less and more volume (steps of 0.02 in ln V), and the shape and atoms relaxed, in the same magnetic order, the pressure changes by +1.41 and −1.27 GPa, which is a bulk modulus of 66.9 GPa.", "The integral of the spin density's size, which is 0.08 μB per atom, changes by −6.59% when squeezed and by +4.78% when stretched, so d ln m/d ln V is 2.84. The net moment changes by −0.054 and +0.037 μB per formula unit.", "A small strain leads to a lower energy, so the structure may be unstable, and these results are for it with its symmetry kept.", "The remaining notes are on the crystal's structure and ground state.", "The magnetic order is undecided, since the lowest states are too close to rank with confidence. DFT often gives a metal weak moments that the real one lacks, so this one's may not be real.", "The ground state's Fermi level lies about 0.3 eV above a gap of about 0.4 eV, with 1 electron between them for every 13 atoms."]}, "run_times": {"this_property": ["r²SCAN+rVV10 relaxation in a fixed cell, 3 runs (13 atoms, 7×7×7 k-mesh, spin-polarised): from 30 s (3 steps) to 44 s (4 steps) on 16 vCPUs (AMD EPYC), summing to 1.9 min."]}}